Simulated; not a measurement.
{"property": "capture of carriers at a defect's level", "host": "Hf₀.₅Zr₀.₅O₂ in hafnia's polar orthorhombic form, with Hf and Zr in alternate (001) planes", "formula": "HfZrO4", "space_group": "Pc", "defect": "Ta on a site of Hf", "symbol": "Ta_Hf", "level": "(-3/-4)", "series": ["Capture at the levels of Ta_Hf in Hf₀.₅Zr₀.₅O₂ in hafnia's polar orthorhombic form, with Hf and Zr in alternate (001) planes", "Capture at the (-3/-4) level of Ta_Hf in Hf₀.₅Zr₀.₅O₂ in hafnia's polar orthorhombic form, with Hf and Zr in alternate (001) planes, alone and with a neighbouring defect", "Capture at the (-3/-4) level of defects on a site of Hf in Hf₀.₅Zr₀.₅O₂ in hafnia's polar orthorhombic form, with Hf and Zr in alternate (001) planes", "Capture at the (-3/-4) level of Ta on a cation's site, in several hosts"], "method": "Every value is calculated by DFT, and not measured, in our plane-wave PAW DFT code. Each is under its method's name: the screened hybrid HSE06; DD-r²SCAN, which is r²SCAN with a share of 1/ε∞ = 0.205 of unscreened exact exchange; the middle-range hybrid HISS; or plain r²SCAN, whose gap is too narrow. The cell has 144 sites, on r²SCAN's lattice, with one mean-value k-point and smooth cutoffs centred on 510 eV (HSE06 and HISS) and 540 eV (DD-r²SCAN and r²SCAN). Each charge's start came from a search of many sites, shapes and spins in r²SCAN and HSE06, on an earlier build. HSE06 relaxed those starts. To find two states that a downhill path joins, one charge's structure is then given the other charge and relaxed. Each method relaxed both states at those spins, and followed each along the line through the minima, with closed shells kept unpolarised. Lower electronic states were searched for at both minima's structures, and not at the other points. The points take a looser SCF tolerance than the default, which moved a test's energy by under 0.2 meV. Where the carrier leaves its orbital on the defect, the difference of the two curves is extended as a straight line. Levels have Kumagai and Oba's correction (Phys. Rev. B 89, 195205), and count from that method's own band edges. The ions beyond the cell are added, as a second vibration that a point charge displaces, to the relaxation energies, Huang–Rhys factors, light, barriers and cross-sections. Cross-sections follow Alkauskas, Yan and Van de Walle (Phys. Rev. B 90, 075202), on each method's anharmonic curves. All take HSE06's electron–phonon coupling with the bands within 26 meV of the edge, uncorrected for the cell's charge, and a point charge's Sommerfeld factor at HSE06's harmonic mean mass. That analysis is by our own code. There is no spin–orbit coupling, dispersion term, vibrational entropy or narrowing of the gap by vibrations.", "lab_check": {"result": "This kind missed most of the marks that were set before it was compared with measurements. Only its levels passed. The figures are HSE06's, mostly for Si, Ge and GaN, and no gate oxide or silicon nitride was checked.", "levels": "Passed in HSE06 and DD-r²SCAN, and missed in the other two. 55 of 57 were found, and missed by 0.13 eV on average (10% of the gap), and by up to 0.67. DD-r²SCAN's missed by 0.13, HISS's by 0.18 and r²SCAN's by 0.28. Differences within a host missed by 0.14 eV, which is 90% of their mean size, though those over 0.2 eV had the right sign in 93% of pairs. The only three in oxides (Ga₂O₃ and ZnO) were all about 0.4 eV too shallow (34 to 71% of their depth). HSE06's gaps of GaN and AlN are 8% too narrow, and the other hybrids' 5 to 16% too wide. Oxides' gaps may be further off.", "relaxation_energies": "Missed. 20 were too large by 0.17 eV on average (53% of the measured mean), as an offset and not a factor, and the other hybrids' were larger still. In GaN about 0.07 eV of that comes from how the measured ones are defined. Changes within a host were good to 28%, and those over 0.1 eV had the right sign in 96% of pairs. Ten phonon energies were 37% too low, largely as they leave out the ions beyond the cell.", "light": "Missed. All 16 energies were too low, by 0.45 eV on average (17%; DD-r²SCAN's missed by 12% and HISS's by 11%) and by up to 1.3 in ZnO, though changes over 0.2 eV within a host all had the right sign. Ten widths in GaN were within 11% on average, but their order was unreliable.", "cross_sections": "Missed badly. 30 of 44 got a value. The 16 that release under three times their relaxation energy were off by a median factor of 10, and by up to 10⁵. The other 14 were off by a median factor of about 6,000, and by up to 10¹⁰ or more, nearly all too low, as were all 7 at attractive centres.", "barriers": "Missed. The cross-sections' own had a value for only 11, which missed by 0.02 eV on average, or as much as their size. Of the 16 classical barriers on the curves, 8 were under 0.1 eV, and the rest were 0.12 to 2.3 eV. So a high barrier or a small cross-section here doesn't show that the real capture is slow."}, "known_error": "A random sample, of 69 levels of 25 defects, was repeated in HSE06 in a cell about twice as large, at one k-point. In gaps over 2 eV the levels moved by 0.3% of the gap on average, the relaxation energies by 1.5% of their mean and the barriers by 5% of theirs. In narrower gaps those were 1.3%, 7% and 27%, the last mostly in a few cases. Cross-sections typically moved under twofold, but at worst by over 10⁵ (in Ge). By the later, fuller set of those repeats, about one in nine distances between the minima, and one in seven Huang–Rhys factors, moved by 10% or more. Searching 26 crossings in all coordinates changed their barriers by about 20% of their mean, and lowered 5 by over 0.1 eV. In a small cell, VASP's HSE06 repeated 172 sums of the two relaxation energies to 0.3% of their mean in the wider gaps, and to 0.5% in the narrower. In one more it ended in another electronic state, and was 55% higher. A barrier that rests on an extended curve is rough. Searching 61 defects again, with three times the random moves, found a lower state at 7 of their 183 stable charges (4%).", "definitions": "Q is the mass-weighted distance along the straight line from the higher charge's minimum (x = 0) to the lower's (x = 1). A charge's relaxation energy is its energy at the other's structure above its own minimum. Its phonon energy is from the cell's curvature along Q about that minimum, and its Huang–Rhys factor counts the phonons in its relaxation. A barrier on the curves is the least classical energy at which the two states meet, with the carrier at its band's edge. Tunnelling or a crossing off the line can make a real activation energy far lower, and a repulsive centre's field adds to it. Marcus's is (released − λ)²/4λ, for the mean relaxation energy λ, where the two are within twofold. A capture is inverted if it releases more than the final charge's relaxation energy. Light's energies are vertical ones, between the level and that band's edge. They're given where they lie in the gap and both charges keep the carrier on the defect, and don't show that it glows. A width is at half height, for a Gaussian. It takes one vibration along the line for all those in the cell, and so is narrower than they would give wherever soft and stiff ones both take part. A cross-section is for direct capture by many phonons alone, into one final structure, and is the coefficient over √(3kT/m), with the density-of-states mass. It leaves out capture through excited or hydrogen-like states, other vibrations, Auger capture and light, so a real one can be far larger. The carrier is taken to be in its band, though many oxides trap holes by themselves. A host's atom between the sites, with an empty site beside it, has sometimes just swung aside by about 1 Å, with its bonds whole. A small v is a vacancy.", "notes_with_values_in_HSE06_unless_they_name_another_method": ["In this host HSE06 traps a hole with no defect, about 0.35 eV from its band's edge. So a defect binds one only by as much as its level is deeper than that.", "Some of these results are doubtful; see the notes after them."], "band_gap_eV": {"HSE06": 5.62, "DD-r²SCAN": 6.33, "HISS": 6.49, "r²SCAN": 4.47}, "level_above_valence_band_eV": {"HSE06": 5.44, "DD-r²SCAN": 5.81, "HISS": 6.16, "r²SCAN": 4.63}, "distance_between_the_minima_u½Å": {"HSE06": 7.53, "DD-r²SCAN": 7.48, "HISS": 7.45, "r²SCAN": 7.04}, "longest_move_of_an_atom_Å": {"HSE06": 0.4, "DD-r²SCAN": 0.41, "HISS": 0.42, "r²SCAN": 0.38}, "part_of_each_relaxation_energy_from_ions_beyond_the_cell_eV": 0.29, "states": [{"charge": -3, "net_spin_μB": 0, "structure_in_HSE06": "One Ta lies 0.71 Å from a 7-fold site of Hf, with 6 O at 2.02 to 2.83 Å. Of the host's other atoms, these have drawn together: O–Hf from 3.44 to 2.50 Å.", "relaxation_energy_eV": {"HSE06": 1.17, "DD-r²SCAN": 1.23, "HISS": 1.26, "r²SCAN": 1.1}, "phonon_energy_meV": {"HSE06": 17, "DD-r²SCAN": 17, "HISS": 18, "r²SCAN": 17}, "Huang_Rhys_factor": {"HSE06": 56.0, "DD-r²SCAN": 58.0, "HISS": 59.0, "r²SCAN": 52.0}}, {"charge": -4, "net_spin_μB": 1, "structure_in_HSE06": "One Ta lies 0.59 Å from a 7-fold site of Hf, with 6 O at 2.10 to 2.50 Å. Of the host's other atoms, these have drawn together: O–Zr from 3.23 to 2.61 Å, Zr–O from 3.23 to 2.64 Å and O–Hf from 3.44 to 2.73 Å.", "relaxation_is_a_rough_one_from_an_extended_curve_in": "HSE06, DD-r²SCAN and r²SCAN", "relaxation_energy_eV": {"HSE06": 0.81, "DD-r²SCAN": 0.87, "HISS": 0.87, "r²SCAN": 0.73}, "phonon_energy_meV": {"HSE06": 13, "DD-r²SCAN": 14, "HISS": 14, "r²SCAN": 12}, "Huang_Rhys_factor": {"HSE06": 43.0, "DD-r²SCAN": 46.0, "HISS": 46.0, "r²SCAN": 40.0}}], "electron_capture": {"reaction": "Ta_Hf(-3) + e⁻ → Ta_Hf(-4)", "centre": "repulsive", "energy_released_eV": {"HSE06": 0.18, "DD-r²SCAN": 0.52, "HISS": 0.33, "r²SCAN": -0.17}, "barrier_rests_on_an_extended_curve_in": "DD-r²SCAN, HISS and r²SCAN", "barrier_on_the_curves_eV": {"DD-r²SCAN": 0.06}, "Marcus's_barrier_eV": {"HSE06": 0.17, "DD-r²SCAN": 0.07, "HISS": 0.13, "r²SCAN": 0.32}, "absorbed_light_that_frees_the_carrier_eV": {"HSE06": 1.34, "DD-r²SCAN": 1.74, "HISS": 1.59, "r²SCAN": 0.93}, "doubts_on_the_cross_section": "A point charge overstates the repulsion of so heavy or weakly screened a carrier.", "direct_multiphonon_cross_section_at_300_K_cm²": {"HSE06": 1.6e-22, "DD-r²SCAN": 3.1e-20, "HISS": 1e-21, "r²SCAN": "under 1e-24"}, "its_range_among_the_hybrids_in_decades": 2.3, "in_HSE06": {"coupling_eV_per_u½Å": 0.0075, "coupling_taken_at": "Ta_Hf(-4)", "Sommerfeld_factor_at_300_K": 1.6e-05, "coefficient_at_300_K_cm³_per_s": 1.4e-15, "cross_section_cm²": {"150 K": "under 1e-24", "450 K": 5e-21}, "its_activation_energy_near_300_K_eV": 0.25}}, "hole_capture": {"reaction": "Ta_Hf(-4) + h⁺ → Ta_Hf(-3)", "centre": "attractive", "energy_released_eV": {"HSE06": 5.44, "DD-r²SCAN": 5.81, "HISS": 6.16, "r²SCAN": 4.63}, "barrier_on_the_curves_eV": {"HSE06": "over 2.5", "DD-r²SCAN": "over 2.5", "HISS": "over 2.5", "r²SCAN": "over 2.5"}, "Marcus's_barrier_eV": {"HSE06": "over 2.5", "DD-r²SCAN": "over 2.5", "HISS": "over 2.5", "r²SCAN": "over 2.5"}, "emitted_light_eV": {"HSE06": 4.28, "DD-r²SCAN": 4.59, "HISS": 4.9, "r²SCAN": 3.53}, "its_width_at_0_K_eV": {"HSE06": 0.4, "DD-r²SCAN": 0.4, "HISS": 0.4, "r²SCAN": 0.4}, "doubts_on_the_cross_section": "In HSE06 the capture releases over three times its relaxation energy, where one vibration gives far too little, and other routes usually take over. An attractive centre often captures much faster through its hydrogen-like states.", "direct_multiphonon_cross_section_at_300_K_cm²": {"HSE06": "under 1e-24", "DD-r²SCAN": "under 1e-24", "HISS": "under 1e-24", "r²SCAN": "under 1e-24"}, "in_HSE06": {"coupling_eV_per_u½Å": 0.0026, "coupling_taken_at": "Ta_Hf(-4)", "Sommerfeld_factor_at_300_K": 36.0}}, "agreement_between_methods": {"the_level_lies": {"in the gap's upper half": "HSE06, DD-r²SCAN and HISS", "outside the gap": "r²SCAN"}, "the_lower_barrier_on_the_curves_is": {"the electron's": "HSE06, DD-r²SCAN, HISS and r²SCAN"}, "the_electron's_capture_is": {"not inverted": "HSE06, DD-r²SCAN, HISS and r²SCAN"}, "the_hole's_capture_is": {"inverted": "HSE06, DD-r²SCAN, HISS and r²SCAN"}, "range_of_λ_among_the_hybrids_as_percent_of_its_mean": 7}, "atoms_in_HSE06": {"orbital_that_takes_the_carrier": "By Löwdin's projections at x = 0.5 and one k-point, which can make like atoms differ, it has 64% on Ta1 (mostly d), and 2% on the half of the atoms that is furthest from the defect.", "bonds_and_near_distances_that_change_most_Å_from_-3_to_-4": ["O8–Hf2 2.271 → 2.816", "O6–Ta1 2.825 → 3.358", "O7–Ta1 2.970 → 2.497", "Zr4–O2 3.087 → 2.640", "O1–Zr2 2.960 → 2.613", "O3–Hf3 2.501 → 2.728"], "columns": "atom | place at x = 0, in Å from the defect's middle | move to x = 1, in Å | moments at x = 0 and 1, in μB | Bader charges likewise", "nearest_atoms": ["Ta1 | 0.00 0.00 0.00 | 0.10 -0.08 -0.16 | 0.00 0.68 | 1.69 1.44", "O1 | 1.38 0.50 -1.40 | -0.03 0.26 -0.25 | 0.00 0.04 | -1.36 -1.37", "O2 | -1.12 1.13 -1.29 | -0.08 -0.28 -0.27 | 0.00 0.02 | -1.37 -1.39", "O3 | 0.09 0.14 2.09 | 0.04 0.06 -0.17 | 0.00 0.01 | -1.35 -1.36", "O4 | 1.04 -1.80 0.72 | -0.04 -0.07 0.04 | 0.00 0.02 | -1.38 -1.39", "O5 | -1.55 -1.44 0.73 | -0.07 0.04 0.00 | 0.00 0.01 | -1.38 -1.38", "O6 | -2.23 1.17 1.28 | -0.17 0.12 0.33 | 0.00 0.02 | -1.38 -1.38", "O7 | 1.03 -2.05 -1.89 | -0.14 0.25 0.10 | 0.00 0.01 | -1.36 -1.39", "Zr1 | -0.42 2.15 2.03 | -0.05 0.00 0.02 | 0.00 -0.01 | 2.45 2.38", "Hf1 | 2.28 1.96 -0.23 | 0.01 0.01 -0.05 | 0.00 0.04 | 2.48 2.44", "Hf2 | -2.77 2.22 -0.51 | 0.29 -0.21 0.16 | 0.00 0.04 | 2.77 2.55", "Zr2 | -0.47 2.16 -3.01 | 0.05 -0.05 -0.01 | 0.00 0.01 | 2.72 2.73", "Zr3 | 2.07 -0.55 -3.06 | 0.00 0.05 -0.04 | 0.00 0.01 | 2.73 2.72", "Zr4 | -3.12 -0.48 -3.01 | 0.04 0.08 0.07 | 0.00 0.00 | 2.73 2.72", "Hf3 | -0.14 -0.47 4.50 | 0.02 -0.01 0.04 | 0.00 0.00 | 2.77 2.77", "O8 | -4.38 3.21 -1.77 | -0.10 0.10 -0.08 | 0.00 0.00 | -1.39 -1.36"]}, "curves_in_HSE06": {"columns": "x | Q in u½Å | the cell's energy in eV above its own minimum, of Ta_Hf(-3) | of Ta_Hf(-4). Brackets mark a point that the curve leaves out, as one charge's electrons are changing their state there or before it, and a dash one that wasn't obtained.", "points": ["-0.87 | -6.54 | 2.658 | –", "-0.68 | -5.15 | 1.446 | (1.884)", "-0.49 | -3.66 | 0.635 | (1.085)", "-0.32 | -2.38 | 0.239 | (0.694)", "0.00 | 0.00 | 0.000 | (0.421)", "0.25 | 1.88 | 0.097 | 0.314", "0.50 | 3.77 | 0.316 | 0.179", "0.75 | 5.65 | 0.579 | 0.058", "1.00 | 7.53 | 0.879 | 0.000", "1.41 | 10.65 | 1.627 | 0.283", "1.58 | 11.92 | 2.110 | 0.626", "1.82 | 13.72 | 3.068 | 1.434", "2.05 | 15.44 | 4.371 | 2.639"]}, "host_crystal": {"primitive_cell_Å": ["0.0000 5.0511 0.0000", "-0.0077 0.0000 5.0781", "5.2654 0.0000 -0.0080"], "supercell_matrix": [[-2, 1, -1], [1, -2, -1], [-1, -2, 1]], "nearest_image_Å": 12.5, "means_over_directions_in_r²SCAN": {"optical_permittivity": 4.88, "static_permittivity": 23.6, "mean_longitudinal_optical_phonon_meV": 83}, "masses_of_one_band_and_valley_in_HSE06": {"electron": {"density_of_states": 1.8, "harmonic_mean": 1.8}, "hole": {"density_of_states": 2.5, "harmonic_mean": 1.7}}}, "notes_on_the_results": {"notes_with_values_in_HSE06_unless_they_name_another_method": ["In HISS the carrier changes its orbital on the defect between the minima. The curves keep to one orbital, so barriers beyond that change are less sure.", "In r²SCAN the level lies outside the gap, so one of the two charges would give up its carrier to a band.", "With no defect, this host traps electrons in HSE06, and this level is little deeper than that, if at all. "]}, "run_times": ["HSE06 relaxation and search for lower electronic states in our DFT code, 3 runs (144 atoms): 35 to 51 s each on one H100.", "HSE06 in our DFT code: both charges' relaxations, the points of both curves, and the searches for lower electronic states (144 atoms): 309 s on one H100.", "HSE06 relaxation of the perfect supercell, and band edges in the primitive cell, in our DFT code (144 atoms): 24 s on one H200.", "HSE06 electron–phonon couplings with the band edges in our DFT code (144 atoms): 152 s on one H100.", "DD-r²SCAN in our DFT code: both charges' relaxations, the points of both curves, and the searches for lower electronic states (144 atoms): 342 s on one H100.", "DD-r²SCAN relaxation of the perfect supercell, and band edges in the primitive cell, in our DFT code (144 atoms): 24 s on one H200.", "HISS in our DFT code: both charges' relaxations, the points of both curves, and the searches for lower electronic states (144 atoms): 318 s on one H100.", "HISS relaxation of the perfect supercell, and band edges in the primitive cell, in our DFT code (144 atoms): 34 s on one H200.", "r²SCAN in our DFT code: both charges' relaxations, the points of both curves, and the searches for lower electronic states (144 atoms): 1,434 s on 32 vCPUs (AMD EPYC 9755).", "r²SCAN relaxation of the perfect supercell, and band edges in the primitive cell, in our DFT code (144 atoms): 17 s on 32 vCPUs (AMD EPYC)."]}